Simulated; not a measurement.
{"formula": "CuNbO3", "space_group": "C2/m", "property": "Bader charges", "method": {"name": "r²SCAN, with Bader's analysis of the density", "program": "our DFT code", "known_error": "In our tests on over 100 crystals, our DFT code's and VASP's mean charges of an element differed by 0.01 e in the median, and by about 0.3 e at most, in perchlorates, where our DFT code's match a calculation with all the electrons."}, "notes": ["Sites are numbered by element in the order of the structure's list, and are given only where an element's atoms differ by 0.05 e or more.", "A Bader charge is not an oxidation state: in a salt it's usually smaller, and in an alloy it also counts how the atoms share the space.", "Our own script averages the atoms' charges, and gives any maximum of the density on a bond between two like atoms of a non-metal or metalloid to those atoms.", "The remaining notes are on the crystal's structure and ground state.", "r²SCAN binds monovalent Cu in oxides too weakly against divalent Cu and the metal, by about 0.1 eV for each Cu atom in our test against measurement. So it makes Cu₂O unstable against CuO and Cu, though the real one is stable.", "r²SCAN puts Cu's and Ag's filled d levels too high, so such a compound's gap is typically 0.8 to 1.5 eV too narrow, and can close."], "values": {"mean_charges_e": {"Cu": 0.69, "Nb": 2.86, "O": -1.18}, "charges_of_unlike_sites_e": {"O1": -1.29, "O2": -1.06, "O3": -1.21, "O4": -1.16}, "mean_basin_volumes_Å3": {"Cu": 16.1, "Nb": 9.3, "O": 14.5}}, "structure": {"cell": {"a": 9.544, "b": 8.55, "c": 6.745, "beta": 90.47}, "sites": [["Cu", "4g", 0, 0.1536, 0], ["Cu", "4i", 0.2185, 0, 0.2057], ["Nb", "4h", 0, 0.2014, 0.5], ["Nb", "4i", 0.252, 0, 0.7297], ["O", "4i", 0.1287, 0, 0.4435], ["O", "4i", 0.3161, 0, 0.9803], ["O", "8j", 0.0956, 0.1635, 0.761], ["O", "8j", 0.131, 0.3381, 0.3913]], "relaxed_in": "r²SCAN", "starting_structure": "a measured one from the Crystallography Open Database"}, "ground_state": {"method": "r²SCAN", "program": "our DFT code", "energy_above_hull_meV_per_atom": 32, "magnetic_order": "none"}, "run_times": {"this_property": ["Our DFT code, r²SCAN single point with Bader charges (20 atoms, 144 k-points): 9 s on 16 vCPUs (AMD EPYC)."]}}